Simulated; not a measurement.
{"formula": "Ga7AlSb8", "space_group": "F-43m", "property": "point defect", "of": {"defect": "Si on Ga's site", "site": ["Ga", "4a", 0, 0, 0]}, "method": {"name": "r²SCAN+rVV10 supercell at one k-point, searched from several starting structures in PBEsol, corrected for its size, and set against HSE06's band edges, with the energies of the states that are stable or nearly so from a larger supercell of 128 atoms", "program": "VASP 6.6.1, with our DFT code for the band edges and the permittivity, and pydefect 0.10.1 for the correction", "known_error": "Twenty donors' levels were 0.15 eV from measured ones on average, but the seven deeper than 0.1 eV were 0.4 off and the worst 1.4; formation energies were 0.5 eV off for Schottky and Frenkel pairs, nearly all in halides, and a like calculation of neutral oxygen vacancies was 0.8 eV off; those tests had no larger supercell."}, "notes": ["Only the nearest neighbours are listed, so longer bonds may be left out. An element's sites are numbered in the order in which the structure lists them.", "The remaining notes are on the crystal's structure and ground state.", "Without spin–orbit coupling, a narrow gap in r²SCAN+rVV10 of a compound of Sb, Te, Hg or Tl can be too wide as well as too narrow.", "With spin–orbit coupling a gap in r²SCAN+rVV10 is usually too narrow, so it needn't be nearer the real one than the gap without."], "structure": {"cell": {"a": 12.222}, "sites": [["Ga", "4a", 0, 0, 0], ["Ga", "24g", 0.0002, 0.25, 0.25], ["Al", "4b", 0.5, 0.5, 0.5], ["Sb", "16e", 0.3746, 0.3746, 0.3746], ["Sb", "16e", 0.875, 0.875, 0.875]], "relaxed_in": "r²SCAN+rVV10", "starting_structure": "an ordered model of a disordered alloy, made by putting other elements into a structure from the Materials Project or the Crystallography Open Database and relaxing it with the learned potential PET-OMat"}, "values": {"host_band_gap_eV": 0.93, "stable_charges": [1, 0], "transition_levels": [{"charges": "+1/0", "above_valence_band_eV": 0.92, "below_conduction_band_eV": 0.01, "kind": "shallow donor"}], "formation_energy_with_fermi_level_at_valence_band_top_eV": {"+1": 0.34, "0": 1.26, "-1": 2.64}, "formation_energy_with_fermi_level_in_mid_gap_eV": 0.8, "growth_for_these_energies": {"favours_the_defect": "most", "chemical_potentials_from_elements_at_0_K_eV": {"Si": 0.0, "Ga": -0.41}, "in_equilibrium_with": ["elemental Sb", "elemental Si", "solid GaSb from the Materials Project"]}}, "ground_state": {"method": "r²SCAN+rVV10", "program": "our DFT code", "energy_above_hull_meV_per_atom": 1, "magnetic_order": "none"}, "notes_on_the_results": {"notes": ["Charges from +1 to −1 were calculated, in a supercell of 64 atoms whose images lie 12.2 Å apart. There, at one mean-value k-point, away from Γ, VASP relaxed 22 defect structures with PBEsol, and then, with r²SCAN+rVV10, the best at each charge that the defect held. A relaxation stops, often at its first step in the second functional, once it is predicted to gain under 4 meV more in the first or 8 meV in the second, and that gain is counted. One that runs out of steps may have up to 50 meV left. The size correction (after Kumagai and Oba) uses a static permittivity of 15.6. Each of two sites of Ga had its own search through the charges. The numbers here are for the site Ga1, on which the defect costs least in r²SCAN+rVV10, to within 0.05 eV, at a charge of +1.", "Aligned by the mean electrostatic potential, HSE06's valence-band top lies 0.15 eV below r²SCAN+rVV10's, and its conduction-band bottom 0.22 eV above r²SCAN+rVV10's, whose gap is 0.56 eV with the supercell's settings. These values leave out spin–orbit coupling, which narrows the ground state's gap by 0.21 eV. Unless it is said below, a deep level stays put while those edges move, so its depth changes by that edge's shift.", "With r²SCAN+rVV10, VASP also relaxed the states that are stable or nearly so in a larger supercell, of 128 atoms whose images lie 17.3 Å apart, and corrected them likewise. That changed their energies by +0.02 eV at +1. The results include those changes, while the structures and any other state's energy are the first cell's. Counting from the valence-band top, the first cell alone gave (+1/0) shallow, under 0.01 eV from the conduction-band bottom by a hydrogen-like model.", "The level (+1/0) is shallow: no deeper state of its electron was found by a search that began in PBEsol, and a hydrogen-like model with a calculated band mass of 0.11 free-electron masses binds it by under 0.01 eV. No negative state was found to be stable in the gap (though the crossing (+1/−1) lies only 0.23 eV inside the conduction band).", "At a charge of +1, it has 4 Sb at 2.62 Å, where Ga had 4 Sb at 2.65 Å.", "At a charge of −1 it or the atoms near it can rearrange, but the best such structure that was found misses being stable by 0.46 eV where it comes nearest: it has 3 Sb at 2.63 Å and 3 Ga at 3.14 Å, where Ga had 4 Sb at 2.65 Å (of which 1 Sb is now 3.98 Å away), and lies 1.7 Å off the site.", "These energies put the crystal 1 meV per atom above its competing phases of other formulas, which is within the functional's error, so it is taken as level with them, which narrows the chemical potentials' range or fixes them.", "At a charge of −1 the extra electrons spread widely from each of the search's usual starting structures that settled in PBEsol, whose conduction band lies too low. So three distorted starting structures were relaxed again at a k-point where that band lies 0.77 eV higher. The lowest structure that kept those electrons localised was relaxed in r²SCAN+rVV10 at the usual k-point, and kept them there too.", "The levels on the other site are only for information, and are from r²SCAN+rVV10's energies in the first supercell, counted from HSE06's valence-band top. On Ga2 it costs 0.01 eV more in mid-gap, and has (+1/0) shallow, under 0.01 eV from the conduction-band bottom by a hydrogen-like model."]}, "run_times": {"this_property": ["Our DFT code, r²SCAN single point, 2 runs (16 atoms): 11 s (3×3×3 k-mesh) and 19 s (5×5×5 k-mesh) on 4 vCPUs (AMD EPYC).", "Our DFT code, r²SCAN single point with band energies (16 atoms, 4×4×4 k-mesh, bands at 32 k-points): 13 s on 16 vCPUs (AMD EPYC).", "Our DFT code, r²SCAN single point with band energies, 3 runs (16 atoms, 4×4×4 k-mesh): from 15 s (bands at 4 k-points) to 25 s (bands at 11 k-points) on 4 vCPUs (AMD EPYC), summing to 61 s.", "Our DFT code, HSE06 single point with band energies (16 atoms, 4×4×4 k-mesh, bands at 1 k-point): 1.8 min on 16 vCPUs (AMD EPYC).", "Our DFT code, r²SCAN DFPT Γ-point phonons, permittivity and Born charges with their ground state (16 atoms, 5×5×5 k-mesh, further k-points of its own for the field's response): 2.7 min on 16 vCPUs (AMD EPYC).", "pydefect, finite-size charge corrections, 23 runs: 2 to 4 s each on 4 vCPUs, summing to 69 s.", "Its runs, timed or not, include those on the perfect crystal, and any on an element, but not those behind its hull of competing phases."]}}